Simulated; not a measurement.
{"formula": "Ca2AuZn6", "space_group": "P-3m1", "property": "orbital make-up of the electronic states", "method": {"name": "r²SCAN, with Löwdin's projections of the states", "program": "our DFT code", "known_error": "In our tests on 61 crystals, our DFT code and VASP agreed within 0.05 eV on a centre and 1 point on a share nine times in ten, but another choice of orbitals often changes a share by 10 to 60% of itself, and typically moves a centre by 0.1 eV, or by 0.3 for an early metal's d and 0.7 for a metal's p."}, "notes": ["Our DFT code projects the states on free atoms' orbitals, made orthogonal by Löwdin's method, and our own script averages over energy, so counts and shares are approximate.", "A shell's centre is the mean energy of the middle 80% of its filled states, over all its element's atoms, and its marks are the means around their 10% and 90% points. Its count includes its share of the bonds, so a formally empty shell has one too.", "In our tests against measurement (in arXiv:1505.05245 and arXiv:2007.11150), r²SCAN put the d states of Zn and Cd 1.6 to 3.2 eV too high.", "Energies are from the Fermi level, and states are counted down to −12 eV, or −17 for Zn 3d. A shell may have gaps between its marks, so its centre is a mean and needn't be a level. Weight in a distant band can pull a mark far out, and the centre too.", "Densities of states are of both spins, and are converged to about 5%, except beside narrow peaks and in dips. Those at the Fermi level are averaged over about 0.1 eV, so beside a steep edge they take in its tail.", "The empty d shell of Ca is projected on for the shares, and not for the counts.", "The d shell of Ca is wide enough to take in part of the neighbours' states, so its weight at the Fermi level can be too high.", "These states are calculated without spin–orbit coupling, which would split Au 5d."], "caution": "Some of these results are doubtful; see the notes after them.", "structure": {"cell": {"a": 5.627, "c": 6.032}, "sites": [["Ca", "2d", "1/3", "2/3", 0.1366], ["Au", "1a", 0, 0, 0], ["Zn", "6i", 0.1766, 0.8234, 0.658]], "relaxed_in": "r²SCAN", "starting_structure": "a calculated one from the Alexandria database"}, "values": {"filled_shells": {"Au 5d": {"electrons_per_atom": 9.8, "centre_eV": -4.94, "lower_mark_eV": -6.2, "upper_mark_eV": -4.1}, "Zn 3d": {"electrons_per_atom": 10.0, "centre_eV": -7.55, "lower_mark_eV": -8.0, "upper_mark_eV": -7.1}}, "states_at_the_fermi_level_per_eV_per_atom": 0.48, "mean_states_per_eV_per_atom_in_ranges_from_the_fermi_level": {"−1.5 to 0 eV": 0.36, "−0.3 to 0 eV": 0.41, "0 to 0.3 eV": 0.42, "0 to 1.5 eV": 0.4}, "shares_at_the_fermi_level_percent": {"Ca 3d": 31, "Au 5d": 2, "Zn 3d": 1, "the rest": 66}, "states_at_the_fermi_level_per_eV_per_atom_of_its_element": {"Ca 3d": 0.67, "Au 5d": 0.085, "Zn 3d": 0.008}}, "ground_state": {"method": "r²SCAN", "program": "our DFT code", "energy_above_hull_meV_per_atom": 57, "magnetic_order": "none"}, "notes_on_the_results": {"notes": ["Within 1.5 eV of the Fermi level the density of states, per eV and atom and averaged over about 0.1 eV, is highest (0.48) at +1.15 eV. Within 1.5 eV of the Fermi level it is lowest (0.20) at the lower end of that range.", "The rest of the states lies in shells that aren't named, such as most elements' outer s, or in no orbital, as between the atoms. At the Fermi level it is so large that the named shells are a poor description. Most metals' empty p shells aren't projected on, so their neighbours' counts and shares take in part of that weight."]}, "run_times": {"this_property": ["Our DFT code, r²SCAN single point with density of states, 2 runs (9 atoms, 294 k-points, 2,156-point k-mesh for the density of states): 16 s each on 16 vCPUs (AMD EPYC).", "Of these, the runs added for the analysis of the shells (methods run: r²SCAN) used 4.3 vCPU-minutes.", "Of these, the runs added for the analysis of the Fermi level (methods run: r²SCAN) used 4.3 vCPU-minutes.", "A calculation may also rest on runs that weren't added for it."]}}